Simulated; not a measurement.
{"formula": "Bi5Nb3O15", "space_group": "Pnc2", "property": "vacancy", "of": {"defect": "Nb vacancy", "charge": 0}, "method": {"name": "r²SCAN+rVV10 supercell, relaxed in a fixed cell", "program": "dft", "known_error": "In 25 pure metals the vacancy's energy was 0.3 eV from the measured one on average and up to 1.1 eV off, and five vacancies other than O's in compounds with a gap were 0.2 to 1.1 eV too low; no alloy or metallic compound was checked, and of magnetic compounds only two oxides, whose O vacancies were 0.3 and 0.9 eV too high."}, "notes": ["Only the neutral defect was calculated, though in a crystal with a gap a charged one may cost less.", "An element's sites are numbered in the order in which the structure lists them.", "The values leave out spin–orbit coupling.", "The remaining notes are on the crystal's structure and ground state.", "The gap in r²SCAN+rVV10 is typically 20 to 30% too narrow, by our tests."], "structure": {"cell": {"a": 21.428, "b": 5.459, "c": 5.53}, "sites": [["Bi", "2a", 0, 0, 0], ["Bi", "4c", 0.257, 0.0097, 0.0581], ["Bi", "4c", 0.3765, 0.5206, 0.0155], ["Nb", "2b", 0.5, 0, 0.0751], ["Nb", "4c", 0.1093, 0.0004, 0.5808], ["O", "2a", 0, 0, 0.6177], ["O", "4c", 0.0904, 0.771, 0.8681], ["O", "4c", 0.0885, 0.2445, 0.853], ["O", "4c", 0.1919, 0.0082, 0.5864], ["O", "4c", 0.3063, 0.7496, 0.3251], ["O", "4c", 0.3084, 0.2444, 0.3134], ["O", "4c", 0.4117, 0.5922, 0.6356], ["O", "4c", 0.4804, 0.2458, 0.3635]], "relaxed_in": "r²SCAN+rVV10", "starting_structure": "a calculated one from the Materials Project"}, "values": {"formation_energy_with_its_atom_put_in_its_element_eV": null, "element_as": null, "change_of_net_moment_muB": null}, "ground_state": {"method": "r²SCAN+rVV10", "program": "dft", "energy_above_hull_meV_per_atom": 14, "magnetic_order": "none"}, "notes_on_the_results": {"notes": ["Its energy isn't settled. The crystal itself has a lower form, into which the defect lets it relax. With the atom put back, the supercell of 184 atoms relaxes to 11 meV per atom under the crystal, or 2.06 eV in all. There O has moved furthest, by 0.42 Å, and to within 0.1 Å the space group is Pc. In a supercell of 184 atoms that repeats every 11.1 Å, the calculation gave 13.09 eV for the vacancy on Nb2, against bcc Nb (space group Im-3m). The vacancy is set against the supercell relaxed without it, which lies 2.06 eV under the undistorted crystal. The cell's net moment changed by 1.00 μB. A lone vacancy's energy in this crystal may be very different, so nothing here counts as a value. A learned potential (PET-OMat) finds the crystal itself ready to distort, as DFT does, so DFT started from the undistorted crystal. There was no general search for other minima, and one may be lower. Ten further starting structures for DFT, on one of the sites, had a new bond or two between the vacancy's anions, or one anion moved into the empty site. One of the second kind gave the lowest form. Its lead over the other forms may include the crystal's own gain. Such a starting structure might lower another site too."]}, "run_times": {"this_property": ["Choice of a supercell: 2 s on 16 vCPUs (AMD EPYC).", "The learned potential PET-OMat, relaxations of a supercell with a vacancy (183 atoms, 2 defect positions): 4.9 min on 16 vCPUs (AMD EPYC).", "r²SCAN+rVV10 relaxation in a fixed cell, 25 runs (3 k-points): from 2.7 min (183 atoms, 16 steps) to 12 min (183 atoms, spin-polarised, 11 steps) on 16 vCPUs, summing to 2.6 h.", "r²SCAN+rVV10 single point, 28 runs: from 27 s (46 atoms, 48 k-points) to 9.6 min (183 atoms, 12 k-points, spin-polarised) on 16 vCPUs, summing to 77 min.", "r²SCAN+rVV10 single point (46 atoms, 12 k-points): 20 s on 4 vCPUs (Intel Xeon).", "Together these used 63 vCPU-hours.", "Its runs, timed or not, include those on the perfect crystal, but not any shared ones behind its element's energy."]}}